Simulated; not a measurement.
{"material": "amorphous SiO₂/largely crystalline HfO₂ with an oxide layer of 75% Sc and 25% Zr", "family": "dipole layers between amorphous silica and largely crystalline hafnia", "design": {"dopant": "Sc", "codopant": "Zr", "share": 25}, "added_cations_1e14_per_cm2": {"Sc": 5.44, "Zr": 1.81}, "method": "Learned potentials made this structure. NEP89 quenched the two films, and PET-MAD relaxed them, and then, with every mass set to 25 u, melted the middle of the stack at 5000 K, held it at 3200 K for 4.5 ps, cooled it to 1400 K in 9 ps and then to 100 K, and relaxed it. r²SCAN at 500 eV (PAW, Γ point, dipole correction) then relaxed it for up to 12 steps, towards 0.12 eV/Å. Atoms tagged 0 stayed where the potentials put them, and those tagged 2 moved as one body. The undoped stacks' and crystalline oxides' values were calculated beforehand in the DFT code, with the same PAW files. A threshold shift is the vacuum step of a blank, which is the same stack with a layer of HfO₂, less this stack's.", "check_against_measurements": "This method missed its check: for six elements, differences between mean shifts were 0.32 V off, where 0.25 was allowed and predicting no change gives 0.44. That supports a large change's direction, and not its size. The other quantities are unchecked. Measured with Sc alone, in other stacks: −0.05 V for a whole film of its oxide, with fixed charge taken out (Adachi et al., ECS Transactions 11(4), 157, 2007). No measured shift was compared for Zr.", "limits": "There is no silicon channel, gate metal or fixed charge, and the layer was put at the interface by hand. The potentials have no explicit long-range electrostatics. PET-MAD's energies favour large dipoles more than r²SCAN's do, so it probably exaggerates differences between layers. The slab's free faces can set its gap. The melt's height is fixed by an assumed volume for each oxide, which the added thickness mostly repeats.", "note": "This is one small glass. Its step scatters from glass to glass by 0.6 to 1.2 V, depending on the layer, so only the mean of many is a prediction. A state's shares are as the DFT code divides it among the atoms, and another division would give other shares.", "zero_of_the_shifts": "The blank only adds HfO₂ to HfO₂, which should shift nothing, yet its vacuum step lies 0.26 ± 0.05 V from that of the stack with no layer, for an unknown cause. So the zero of these shifts is unsure by about that much, and those from the blank were mostly more negative than the measured ones. This layer's mean shift is negative from the blank and positive from the stack with no layer, so the calculation doesn't show which way it moves a threshold.", "threshold_shift_of_all_cells_V": {"mean": -0.124, "standard_error": 0.065, "cells": 127, "mean_from_the_stack_with_no_layer": 0.14}, "r2SCAN": {"vacuum_step_hafnia_less_silica_eV": -0.792, "slab_gap_eV": 4.068, "highest_filled_state_shares": {"Si": 0.01, "O": 0.94, "Hf": 0.04, "Sc": 0.02, "Zr": 0.0}, "lowest_empty_state_shares": {"Si": 0.01, "O": 0.34, "Hf": 0.21, "Sc": 0.13, "Zr": 0.31}, "threshold_shift_V": -1.125, "largest_force_left_eV_per_angstrom": 0.424, "dopants": {"Sc": {"effective_coordination_number": 4.67, "oxygen_bond_angstrom": 2.074, "share_of_its_oxygens_on_Si": 0.32, "share_of_its_oxygens_on_Hf": 0.68}, "Zr": {"effective_coordination_number": 6.39, "oxygen_bond_angstrom": 2.145, "share_of_its_oxygens_on_Si": 0.43, "share_of_its_oxygens_on_Hf": 0.64}}, "Si_O_Si_bridges": 43, "oxygens_on_one_Si": 10, "O_O_bonds": 0}, "structure_from_the_learned_potentials": {"cell_angstrom": [10.5, 10.5, 29.0], "elements": "Si Si O O Si O Si O O O O O Si O O O Si O O O O Si O O Si O O O O O Si O O O O O O Si O O Si O O O Si O O O O O O Si O Si O O O Si O Si Si O Si Si Si Si Si O Si O Si O O O O Hf O Hf O O Hf O O Hf Hf Hf O Hf Hf O Hf O O O O O O O O Hf Hf O O O Hf Hf O Hf O O O O O Hf O O Hf Hf O O O Hf O O O O O Hf O O O Hf Hf O O O O Hf Hf Hf O O O O Sc O Zr O O O Sc O O Sc O Sc O Zr Sc O O O O O Sc", "tags": "111011001010100101001111001110011000111011100111001000000111101000000110222122221111121121111222212122212212221121122211112111211122212211212121111111111111111111111", "positions_angstrom": [[6.03, 1.322, 13.519], [9.642, 4.688, 11.408], [8.994, 7.331, 10.411], [8.092, 8.083, 7.956], [0.231, 2.895, 9.309], [7.099, 0.669, 14.495], [3.524, 4.917, 7.982], [3.116, 3.634, 7.037], [1.148, 8.321, 12.189], [4.098, 6.416, 5.49], [6.732, 1.55, 12.066], [0.769, 2.7, 6.061], [2.338, 7.324, 12.562], [2.774, 8.664, 6.46], [2.64, 6.227, 7.623], [0.302, 1.903, 10.597], [5.498, 5.743, 6.122], [10.412, 4.362, 10.016], [1.29, 6.825, 5.534], [4.812, 10.078, 6.054], [5.275, 9.407, 10.466], [3.181, 4.822, 11.194], [10.271, 5.87, 12.295], [3.249, 0.123, 11.229], [6.309, 0.128, 6.248], [5.06, 5.32, 7.628], [3.618, 8.369, 12.884], [2.958, 6.439, 11.353], [3.37, 4.572, 9.568], [6.863, 2.955, 7.691], [2.055, 2.389, 7.017], [5.15, 1.49, 9.576], [1.974, 6.317, 13.83], [10.346, 6.828, 7.875], [1.585, 2.335, 8.575], [8.13, 5.674, 8.969], [4.851, 0.244, 13.254], [10.438, 1.939, 12.194], [7.708, 9.628, 11.191], [6.619, 6.899, 6.066], [3.466, 10.057, 12.801], [2.473, 10.347, 14.047], [6.436, 7.148, 10.788], [3.594, 10.123, 8.489], [2.75, 7.057, 6.229], [8.021, 4.951, 11.361], [4.6, 4.437, 11.959], [6.305, 8.442, 13.01], [6.418, 1.572, 5.489], [9.166, 7.465, 5.634], [7.82, 1.511, 9.807], [3.431, 10.082, 6.882], [10.021, 4.987, 6.124], [7.791, 7.989, 6.349], [2.642, 0.963, 6.519], [6.151, 4.342, 5.515], [6.517, 0.387, 7.833], [5.189, 4.304, 13.48], [9.272, 0.805, 12.162], [4.285, 0.094, 9.919], [7.893, 0.77, 11.281], [9.66, 3.036, 8.044], [7.646, 6.181, 10.442], [9.029, 7.041, 8.795], [10.364, 6.546, 6.264], [6.956, 3.012, 6.058], [6.589, 1.735, 8.718], [8.534, 3.008, 5.662], [9.867, 3.431, 6.469], [9.696, 3.403, 12.391], [6.369, 8.696, 11.402], [7.341, 9.453, 5.796], [5.999, 7.43, 23.505], [8.391, 9.179, 21.498], [3.191, 0.429, 23.453], [5.662, 7.599, 17.373], [5.67, 2.18, 21.694], [9.808, 0.426, 21.983], [5.998, 0.43, 23.505], [3.141, 9.181, 21.496], [0.436, 3.93, 18.217], [6.777, 4.016, 16.34], [4.343, 4.082, 19.786], [3.099, 2.234, 19.297], [0.462, 0.522, 18.045], [7.142, 9.179, 23.083], [1.649, 7.334, 19.479], [8.348, 2.175, 19.376], [4.557, 7.43, 21.978], [6.718, 6.07, 18.254], [2.928, 9.107, 19.455], [1.833, 3.906, 19.659], [6.236, 9.469, 16.478], [5.67, 5.679, 21.693], [3.141, 2.181, 21.496], [0.749, 0.426, 23.509], [3.141, 5.683, 21.496], [1.845, 0.56, 19.545], [8.439, 3.931, 23.457], [3.03, 5.704, 19.361], [1.894, 5.677, 23.083], [5.998, 3.931, 23.507], [0.419, 9.178, 21.695], [6.703, 7.106, 15.578], [7.144, 5.679, 23.084], [1.894, 2.177, 23.083], [4.241, 5.742, 17.5], [7.143, 2.179, 23.084], [0.749, 3.928, 23.511], [3.189, 3.93, 23.452], [6.53, 8.644, 18.861], [4.182, 7.392, 19.863], [8.39, 2.181, 21.499], [2.74, 5.888, 15.856], [7.138, 3.742, 19.282], [3.19, 7.43, 23.454], [9.806, 7.427, 21.984], [4.558, 3.931, 21.979], [4.352, 0.322, 19.706], [9.65, 3.92, 19.851], [1.752, 5.455, 17.659], [5.718, 4.197, 17.957], [0.418, 5.678, 21.697], [4.072, 8.995, 17.771], [0.97, 0.317, 16.076], [9.308, 7.476, 19.762], [0.418, 2.178, 21.698], [5.317, 0.265, 17.788], [7.16, 0.708, 18.706], [3.997, 7.643, 15.583], [0.75, 7.427, 23.508], [1.895, 9.176, 23.082], [9.806, 3.927, 21.984], [1.6, 9.253, 17.897], [8.44, 7.43, 23.458], [8.44, 0.428, 23.456], [9.561, 0.436, 19.843], [8.293, 9.276, 19.337], [4.558, 0.431, 21.98], [0.324, 7.431, 17.953], [5.669, 9.18, 21.693], [9.592, 9.183, 17.795], [8.39, 5.682, 21.498], [5.347, 2.754, 13.92], [7.804, 5.244, 15.262], [9.712, 5.656, 17.844], [0.782, 4.405, 13.74], [4.75, 2.303, 17.976], [9.001, 8.383, 14.071], [1.417, 7.47, 16.181], [8.324, 5.596, 19.37], [9.698, 2.235, 17.87], [4.27, 5.199, 14.508], [7.401, 9.231, 14.804], [3.679, 0.556, 16.324], [9.791, 7.908, 12.442], [6.53, 5.236, 13.615], [2.634, 9.314, 16.049], [5.297, 7.014, 14.132], [1.983, 3.954, 15.308], [9.683, 4.769, 14.854], [1.754, 2.311, 17.644], [1.981, 4.086, 11.951], [0.911, 2.081, 13.481], [2.126, 1.696, 15.346]]}, "structure_after_r2SCAN": {"cell_angstrom": [10.5, 10.5, 29.0], "elements": "Si Si O O Si O Si O O O O O Si O O O Si O O O O Si O O Si O O O O O Si O O O O O O Si O O Si O O O Si O O O O O O Si O Si O O O Si O Si Si O Si Si Si Si Si O Si O Si O O O O Hf O Hf O O Hf O O Hf Hf Hf O Hf Hf O Hf O O O O O O O O Hf Hf O O O Hf Hf O Hf O O O O O Hf O O Hf Hf O O O Hf O O O O O Hf O O O Hf Hf O O O O Hf Hf Hf O O O O Sc O Zr O O O Sc O O Sc O Sc O Zr Sc O O O O O Sc", "tags": "111011001010100101001111001110011000111011100111001000000111101000000110222122221111121121111222212122212212221121122211112111211122212211212121111111111111111111111", "positions_angstrom": [[6.021, 1.381, 13.475], [9.46, 4.647, 11.361], [8.955, 7.307, 10.415], [8.092, 8.083, 7.956], [0.224, 2.9, 9.297], [7.086, 0.736, 14.464], [3.524, 4.917, 7.982], [3.116, 3.634, 7.037], [1.053, 8.301, 11.79], [4.098, 6.416, 5.49], [6.695, 1.443, 11.989], [0.769, 2.7, 6.061], [2.336, 7.448, 12.205], [2.774, 8.664, 6.46], [2.64, 6.227, 7.623], [0.24, 1.88, 10.554], [5.498, 5.743, 6.122], [10.35, 4.342, 10.036], [1.29, 6.825, 5.534], [4.812, 10.078, 6.054], [5.313, 9.53, 10.373], [3.274, 4.879, 11.117], [10.054, 5.812, 12.314], [3.25, 0.293, 11.091], [6.309, 0.128, 6.248], [5.06, 5.32, 7.628], [3.595, 8.491, 12.542], [3.005, 6.492, 11.088], [3.419, 4.499, 9.529], [6.863, 2.955, 7.691], [2.055, 2.389, 7.017], [5.134, 1.59, 9.502], [1.909, 6.453, 13.467], [10.346, 6.828, 7.875], [1.585, 2.335, 8.575], [8.13, 5.674, 8.969], [4.715, 0.426, 13.249], [10.365, 1.936, 12.134], [7.768, 9.603, 11.03], [6.619, 6.899, 6.066], [3.45, 10.163, 12.611], [2.257, 10.334, 13.661], [6.382, 7.209, 10.699], [3.594, 10.123, 8.489], [2.75, 7.057, 6.229], [7.852, 4.907, 11.273], [4.712, 4.585, 11.873], [6.294, 8.618, 12.886], [6.418, 1.572, 5.489], [9.166, 7.465, 5.634], [7.836, 1.517, 9.781], [3.431, 10.082, 6.882], [10.021, 4.987, 6.124], [7.791, 7.989, 6.349], [2.642, 0.963, 6.519], [6.151, 4.342, 5.515], [6.517, 0.387, 7.833], [5.326, 4.493, 13.404], [9.25, 0.764, 12.16], [4.304, 0.192, 9.847], [7.898, 0.726, 11.229], [9.66, 3.036, 8.044], [7.567, 6.202, 10.398], [9.029, 7.041, 8.795], [10.364, 6.546, 6.264], [6.956, 3.012, 6.058], [6.589, 1.735, 8.718], [8.534, 3.008, 5.662], [9.867, 3.431, 6.469], [9.556, 3.369, 12.341], [6.376, 8.766, 11.3], [7.341, 9.453, 5.796], [5.66, 7.785, 22.912], [8.053, 9.534, 20.905], [2.853, 0.784, 22.86], [5.182, 7.91, 17.158], [5.332, 2.534, 21.101], [9.47, 0.78, 21.39], [5.66, 0.785, 22.912], [2.803, 9.535, 20.903], [-0.048, 4.31, 17.334], [6.764, 4.389, 16.184], [3.948, 4.391, 19.286], [2.745, 2.622, 18.738], [0.129, 0.975, 17.465], [6.804, 9.534, 22.49], [1.247, 7.628, 18.945], [7.998, 2.541, 18.783], [4.218, 7.784, 21.385], [6.184, 6.401, 18.089], [2.396, 9.433, 18.931], [1.43, 4.244, 18.905], [5.793, 9.672, 16.12], [5.332, 6.034, 21.1], [2.802, 2.535, 20.903], [0.411, 0.781, 22.916], [2.802, 6.037, 20.903], [1.501, 0.944, 18.944], [8.101, 4.285, 22.864], [2.571, 6.008, 18.818], [1.556, 6.031, 22.49], [5.66, 4.285, 22.914], [0.081, 9.533, 21.102], [6.614, 7.34, 15.57], [6.805, 6.033, 22.49], [1.556, 2.532, 22.49], [3.83, 5.96, 17.109], [6.805, 2.533, 22.491], [0.41, 4.282, 22.918], [2.851, 4.284, 22.858], [6.09, 9.095, 18.502], [3.809, 7.729, 19.236], [8.052, 2.535, 20.906], [2.579, 6.211, 15.417], [6.722, 4.04, 18.95], [2.852, 7.784, 22.861], [9.468, 7.782, 21.39], [4.219, 4.285, 21.386], [3.981, 0.702, 19.186], [9.305, 4.304, 19.138], [1.24, 5.923, 17.078], [5.381, 4.511, 17.57], [0.08, 6.032, 21.104], [3.54, 9.354, 17.31], [0.754, 0.61, 15.584], [9.004, 7.853, 19.139], [0.08, 2.532, 21.105], [4.956, 0.57, 17.334], [6.836, 1.071, 18.109], [3.834, 7.868, 15.259], [0.412, 7.782, 22.915], [1.557, 9.531, 22.489], [9.468, 4.282, 21.391], [0.922, 9.552, 17.48], [8.102, 7.784, 22.865], [8.102, 0.783, 22.863], [9.23, 0.758, 19.203], [7.917, 9.638, 18.713], [4.22, 0.786, 21.387], [-0.065, 7.722, 17.354], [5.331, 9.535, 21.1], [8.83, 9.362, 16.926], [8.052, 6.036, 20.905], [5.493, 2.917, 13.798], [7.969, 5.574, 15.276], [9.096, 6.084, 17.108], [0.774, 4.463, 13.515], [4.389, 2.673, 17.438], [8.889, 8.129, 14.06], [1.173, 7.851, 15.628], [7.923, 5.935, 18.849], [9.289, 2.558, 17.214], [4.322, 5.406, 14.334], [7.56, 9.352, 15.092], [3.451, 0.869, 15.878], [9.74, 7.906, 12.397], [6.645, 5.461, 13.568], [2.237, 9.599, 15.586], [5.374, 7.228, 14.026], [2.116, 4.18, 14.968], [9.921, 4.565, 15.137], [1.366, 2.645, 17.031], [2.059, 4.163, 11.864], [0.924, 2.23, 13.311], [2.082, 2.064, 15.111]]}, "run_times": ["melt and quench of 2 cells with the learned potential PET-MAD, 64 runs (165 atoms): 1,986 to 4,777 s each on 4 vCPUs (AMD EPYC, Intel Xeon).", "r²SCAN relaxation, 128 runs (165 atoms): 116 to 967 s each on 16 vCPUs (AMD EPYC, Intel Xeon).", "HSE06 single point, 4 runs (165 atoms): 430 to 681 s each on 16 vCPUs (AMD EPYC)."]}